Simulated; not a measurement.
{"material": "amorphous SiO₂/largely crystalline HfO₂ with an oxide layer of 50% Lu and 50% V", "family": "dipole layers between amorphous silica and largely crystalline hafnia", "design": {"dopant": "V", "codopant": "Lu", "share": 50}, "added_cations_1e14_per_cm2": {"Lu": 3.63, "V": 3.63}, "method": "Learned potentials made this structure. NEP89 quenched the two films, and PET-MAD relaxed them, and then, with every mass set to 25 u, melted the middle of the stack at 5000 K, held it at 3200 K for 4.5 ps, cooled it to 1400 K in 9 ps and then to 100 K, and relaxed it. r²SCAN at 500 eV (PAW, Γ point, dipole correction) then relaxed it for up to 12 steps, towards 0.12 eV/Å. Atoms tagged 0 stayed where the potentials put them, and those tagged 2 moved as one body. The undoped stacks' and crystalline oxides' values were calculated beforehand in the DFT code, with the same PAW files. A threshold shift is the vacuum step of a blank, which is the same stack with a layer of HfO₂, less this stack's.", "check_against_measurements": "This method missed its check: for six elements, differences between mean shifts were 0.32 V off, where 0.25 was allowed and predicting no change gives 0.44. That supports a large change's direction, and not its size. The other quantities are unchecked. No measured shift was compared for Lu. No measured shift was compared for V.", "limits": "There is no silicon channel, gate metal or fixed charge, and the layer was put at the interface by hand. The potentials have no explicit long-range electrostatics. PET-MAD's energies favour large dipoles more than r²SCAN's do, so it probably exaggerates differences between layers. The slab's free faces can set its gap. The melt's height is fixed by an assumed volume for each oxide, which the added thickness mostly repeats.", "note": "This is one small glass. Its step scatters from glass to glass by 0.6 to 1.2 V, depending on the layer, so only the mean of many is a prediction. A state's shares are as the DFT code divides it among the atoms, and another division would give other shares.", "zero_of_the_shifts": "The blank only adds HfO₂ to HfO₂, which should shift nothing, yet its vacuum step lies 0.26 ± 0.05 V from that of the stack with no layer, for an unknown cause. So the zero of these shifts is unsure by about that much, and those from the blank were mostly more negative than the measured ones. This layer's mean shift is negative from the blank and positive from the stack with no layer, so the calculation doesn't show which way it moves a threshold.", "threshold_shift_of_all_cells_V": {"mean": -0.132, "standard_error": 0.076, "cells": 128, "mean_from_the_stack_with_no_layer": 0.132}, "r2SCAN": {"vacuum_step_hafnia_less_silica_eV": -1.207, "slab_gap_eV": 2.079, "highest_filled_state_shares": {"O": 0.95, "Si": 0.0, "Hf": 0.05, "V": 0.0, "Lu": 0.0}, "lowest_empty_state_shares": {"O": 0.27, "Si": 0.0, "Hf": 0.01, "V": 0.71, "Lu": 0.01}, "threshold_shift_V": -0.482, "largest_force_left_eV_per_angstrom": 0.118, "dopants": {"Lu": {"effective_coordination_number": 5.39, "oxygen_bond_angstrom": 2.199, "share_of_its_oxygens_on_Si": 0.28, "share_of_its_oxygens_on_Hf": 0.5}, "V": {"effective_coordination_number": 3.79, "oxygen_bond_angstrom": 1.714, "share_of_its_oxygens_on_Si": 0.14, "share_of_its_oxygens_on_Hf": 0.36}}, "Si_O_Si_bridges": 45, "oxygens_on_one_Si": 6, "O_O_bonds": 0}, "structure_from_the_learned_potentials": {"cell_angstrom": [10.5, 10.5, 30.0], "elements": "O O O O O O O O O Si O O Si Si O Si Si Si O O O O O O O Si O O O O O Si O O O O O O O O O O Si Si Si O Si O O O Si O O O Si Si O O Si Si Si O Si O Si Si O O Si O Si Si O Hf O O O O O O O Hf Hf O O O Hf Hf O Hf O O O Hf Hf O Hf O O O Hf O O O O O O Hf O O O O Hf O O Hf O Hf Hf O O O O Hf O Hf O O O O O Hf O Hf Hf O Hf Hf O Hf O Hf O O V O Lu O O V O O V O O O O O Lu O O Lu O O O V O Lu", "tags": "100100010010101110101101110110001101111000110010000000101110111110110000222121121221112121122211111112121211212221111122122112111222221221222122111111111111111111111111", "positions_angstrom": [[1.832, 2.646, 10.414], [7.977, 2.748, 7.102], [0.426, 9.484, 7.684], [1.783, 10.366, 13.311], [2.584, 2.646, 5.974], [4.185, 0.449, 6.436], [9.515, 9.741, 5.498], [1.552, 5.797, 10.065], [2.039, 4.202, 8.001], [7.746, 1.691, 8.297], [10.11, 9.487, 12.39], [6.371, 1.012, 7.841], [2.26, 1.19, 9.747], [0.568, 9.525, 6.058], [5.305, 4.187, 13.6], [5.346, 5.146, 9.981], [1.644, 6.651, 11.43], [9.56, 9.828, 8.472], [6.129, 0.049, 10.504], [1.297, 8.131, 5.56], [8.824, 6.109, 10.258], [3.738, 0.571, 10.001], [8.597, 4.931, 5.86], [7.752, 8.209, 11.885], [7.543, 2.164, 9.826], [0.893, 3.126, 11.696], [0.085, 3.268, 6.472], [8.171, 5.665, 12.58], [6.051, 6.317, 10.919], [8.351, 9.051, 7.716], [9.152, 0.88, 8.302], [5.559, 10.349, 7.093], [3.904, 2.128, 12.754], [0.239, 6.318, 12.179], [2.138, 6.81, 7.736], [1.232, 0.163, 10.503], [9.37, 9.27, 9.973], [6.427, 2.258, 12.165], [10.031, 3.957, 11.359], [9.245, 4.48, 8.444], [2.243, 1.184, 8.127], [7.773, 6.522, 7.811], [9.46, 5.46, 11.609], [3.497, 8.076, 11.959], [9.147, 3.828, 6.936], [1.614, 5.299, 5.678], [5.068, 3.136, 12.365], [8.038, 7.598, 5.475], [1.598, 0.23, 5.725], [6.657, 4.666, 9.071], [1.607, 3.85, 6.482], [4.051, 5.562, 8.994], [10.165, 6.702, 6.84], [6.602, 9.758, 5.954], [7.032, 1.261, 11.077], [1.216, 6.734, 6.401], [1.708, 3.887, 12.888], [6.036, 6.882, 13.495], [4.834, 9.874, 9.85], [2.69, 1.112, 6.557], [6.994, 6.776, 12.196], [1.898, 8.272, 11.436], [8.77, 9.401, 11.476], [4.41, 8.587, 10.73], [0.768, 0.066, 12.069], [8.066, 5.465, 8.992], [4.84, 3.956, 10.956], [8.22, 0.403, 11.741], [8.619, 6.443, 6.439], [5.19, 9.317, 8.325], [2.451, 5.576, 8.749], [8.099, 9.102, 6.105], [5.611, 3.934, 22.708], [4.142, 7.434, 24.095], [2.846, 2.187, 24.47], [4.13, 1.225, 18.386], [5.288, 9.184, 24.521], [7.013, 5.669, 20.864], [1.738, 2.226, 20.864], [8.141, 3.936, 22.518], [3.499, 6.042, 14.874], [6.728, 5.684, 22.999], [1.477, 2.187, 22.995], [1.639, 0.498, 18.87], [9.582, 9.276, 20.51], [4.286, 9.407, 20.213], [1.478, 9.186, 22.993], [0.602, 9.076, 19.135], [0.039, 2.184, 24.522], [2.665, 1.778, 17.11], [1.174, 8.739, 16.897], [2.847, 9.189, 24.468], [2.845, 5.69, 24.469], [4.141, 0.434, 24.098], [8.391, 3.963, 20.399], [7.009, 9.574, 16.796], [3.19, 4.004, 20.41], [5.878, 5.56, 15.964], [4.311, 2.209, 20.732], [1.905, 3.805, 18.803], [5.728, 2.334, 19.271], [2.891, 7.436, 22.511], [1.801, 9.262, 20.833], [5.286, 5.683, 24.521], [0.552, 1.949, 17.2], [8.096, 5.687, 24.474], [6.793, 0.598, 18.982], [5.768, 5.694, 19.206], [0.361, 3.937, 22.709], [7.028, 9.117, 20.799], [0.362, 7.436, 22.708], [0.04, 9.186, 24.521], [9.392, 7.436, 24.101], [7.038, 3.939, 18.935], [9.858, 4.006, 18.933], [0.529, 5.694, 19.166], [9.432, 1.976, 20.387], [3.119, 0.528, 20.367], [4.14, 3.933, 24.099], [8.142, 0.436, 22.516], [7.003, 2.233, 20.916], [8.098, 2.188, 24.476], [8.143, 7.435, 22.516], [0.496, 2.36, 19.233], [1.739, 5.544, 20.821], [6.729, 2.186, 23.001], [4.323, 5.74, 20.693], [9.333, 10.14, 18.145], [0.458, 1.685, 12.393], [2.891, 0.436, 22.512], [5.613, 0.436, 22.709], [9.394, 0.434, 24.099], [0.363, 0.436, 22.705], [1.476, 5.687, 22.995], [3.326, 7.55, 20.36], [5.288, 2.185, 24.525], [6.729, 9.185, 22.998], [8.187, 0.352, 20.411], [5.615, 7.435, 22.708], [9.391, 3.935, 24.102], [8.097, 9.188, 24.473], [8.449, 7.446, 20.361], [2.889, 3.936, 22.514], [0.038, 5.686, 24.523], [5.156, 5.68, 14.537], [0.649, 5.834, 16.885], [2.439, 9.056, 14.794], [9.907, 7.407, 18.767], [3.178, 6.422, 12.028], [9.767, 2.155, 15.948], [2.722, 3.204, 15.732], [9.162, 0.463, 15.514], [8.631, 9.713, 16.63], [1.852, 7.42, 19.061], [9.148, 8.097, 16.078], [0.134, 3.089, 14.84], [9.546, 5.732, 20.636], [0.984, 7.285, 14.77], [5.935, 9.042, 18.794], [7.169, 7.268, 18.845], [2.781, 0.481, 15.697], [2.295, 1.914, 13.952], [3.854, 8.665, 13.38], [4.564, 4.024, 18.842], [4.605, 7.317, 18.746], [0.273, 7.432, 16.291], [8.552, 2.97, 16.549], [1.695, 4.918, 14.9]]}, "structure_after_r2SCAN": {"cell_angstrom": [10.5, 10.5, 30.0], "elements": "O O O O O O O O O Si O O Si Si O Si Si Si O O O O O O O Si O O O O O Si O O O O O O O O O O Si Si Si O Si O O O Si O O O Si Si O O Si Si Si O Si O Si Si O O Si O Si Si O Hf O O O O O O O Hf Hf O O O Hf Hf O Hf O O O Hf Hf O Hf O O O Hf O O O O O O Hf O O O O Hf O O Hf O Hf Hf O O O O Hf O Hf O O O O O Hf O Hf Hf O Hf Hf O Hf O Hf O O V O Lu O O V O O V O O O O O Lu O O Lu O O O V O Lu", "tags": "100100010010101110101101110110001101111000110010000000101110111110110000222121121221112121122211111112121211212221111122122112111222221221222122111111111111111111111111", "positions_angstrom": [[1.81, 2.582, 10.342], [7.977, 2.748, 7.102], [0.426, 9.484, 7.684], [1.885, 10.344, 13.165], [2.584, 2.646, 5.974], [4.185, 0.449, 6.436], [9.515, 9.741, 5.498], [1.53, 5.767, 10.051], [2.039, 4.202, 8.001], [7.746, 1.691, 8.297], [10.135, 9.434, 12.37], [6.371, 1.012, 7.841], [2.243, 1.121, 9.724], [0.568, 9.525, 6.058], [5.432, 4.149, 13.657], [5.352, 5.148, 9.992], [1.637, 6.601, 11.421], [9.56, 9.828, 8.472], [6.095, 0.04, 10.54], [1.297, 8.131, 5.56], [8.827, 6.098, 10.263], [3.698, 0.487, 10.022], [8.597, 4.931, 5.86], [7.779, 8.152, 11.918], [7.546, 2.136, 9.832], [0.873, 3.076, 11.599], [0.085, 3.268, 6.472], [8.187, 5.58, 12.576], [6.048, 6.297, 10.98], [8.351, 9.051, 7.716], [9.152, 0.88, 8.302], [5.559, 10.349, 7.093], [4.033, 2.091, 12.669], [0.243, 6.246, 12.181], [2.138, 6.81, 7.736], [1.177, 0.106, 10.435], [9.349, 9.229, 9.959], [6.547, 2.267, 12.185], [10.002, 3.9, 11.299], [9.245, 4.48, 8.444], [2.243, 1.184, 8.127], [7.773, 6.522, 7.811], [9.462, 5.402, 11.59], [3.52, 7.996, 11.896], [9.147, 3.828, 6.936], [1.614, 5.299, 5.678], [5.185, 3.135, 12.376], [8.038, 7.598, 5.475], [1.598, 0.23, 5.725], [6.657, 4.666, 9.071], [1.607, 3.85, 6.482], [4.051, 5.562, 8.994], [10.165, 6.702, 6.84], [6.602, 9.758, 5.954], [7.054, 1.223, 11.082], [1.216, 6.734, 6.401], [1.772, 3.857, 12.694], [6.168, 6.804, 13.612], [4.829, 9.833, 9.853], [2.69, 1.112, 6.557], [7.032, 6.723, 12.235], [1.92, 8.213, 11.389], [8.783, 9.346, 11.474], [4.417, 8.491, 10.651], [0.772, 0.021, 12.016], [8.066, 5.465, 8.992], [4.901, 3.955, 10.984], [8.228, 0.342, 11.737], [8.619, 6.443, 6.439], [5.19, 9.317, 8.325], [2.451, 5.576, 8.749], [8.099, 9.102, 6.105], [5.957, 4.005, 22.252], [4.487, 7.506, 23.639], [3.191, 2.259, 24.014], [4.43, 1.225, 18.013], [5.634, 9.255, 24.065], [7.336, 5.757, 20.351], [2.066, 2.288, 20.428], [8.486, 4.007, 22.062], [3.72, 6.02, 14.859], [7.073, 5.755, 22.542], [1.823, 2.259, 22.539], [1.928, 0.577, 18.461], [9.885, 9.306, 20.085], [4.596, 9.439, 19.808], [1.824, 9.257, 22.537], [0.893, 9.157, 18.738], [0.385, 2.255, 24.066], [2.936, 1.921, 16.842], [1.312, 8.875, 16.572], [3.192, 9.26, 24.012], [3.19, 5.762, 24.013], [4.487, 0.505, 23.642], [8.651, 4.066, 19.952], [7.234, 9.734, 16.343], [3.524, 4.058, 19.948], [5.996, 5.548, 16.186], [4.64, 2.274, 20.312], [2.204, 3.816, 18.362], [6.04, 2.389, 18.836], [3.237, 7.507, 22.054], [2.121, 9.33, 20.389], [5.632, 5.755, 24.064], [0.764, 2.0, 16.825], [8.441, 5.758, 24.018], [7.072, 0.655, 18.559], [6.043, 5.75, 18.515], [0.707, 4.008, 22.252], [7.335, 9.169, 20.337], [0.708, 7.508, 22.252], [0.385, 9.257, 24.065], [9.738, 7.507, 23.644], [7.321, 4.0, 18.476], [10.152, 4.065, 18.549], [0.824, 5.752, 18.752], [9.727, 2.012, 19.986], [3.453, 0.577, 19.94], [4.486, 4.005, 23.642], [8.487, 0.507, 22.06], [7.32, 2.322, 20.459], [8.443, 2.259, 24.019], [8.488, 7.506, 22.06], [0.764, 2.408, 18.858], [2.095, 5.617, 20.363], [7.074, 2.258, 22.544], [4.664, 5.787, 20.112], [9.518, 10.218, 17.771], [0.461, 1.645, 12.337], [3.237, 0.508, 22.056], [5.959, 0.507, 22.252], [9.74, 0.506, 23.643], [0.708, 0.507, 22.248], [1.822, 5.759, 22.538], [3.638, 7.578, 19.889], [5.634, 2.256, 24.069], [7.075, 9.257, 22.542], [8.497, 0.398, 19.947], [5.961, 7.506, 22.251], [9.737, 4.006, 23.646], [8.442, 9.26, 24.017], [8.708, 7.492, 19.89], [3.234, 4.008, 22.058], [0.384, 5.758, 24.067], [5.334, 5.61, 14.659], [0.825, 5.836, 16.543], [2.621, 9.132, 14.692], [10.2, 7.473, 18.253], [3.159, 6.348, 12.034], [9.903, 2.23, 15.67], [2.858, 3.296, 15.414], [9.456, 0.522, 15.121], [8.86, 9.8, 16.229], [2.131, 7.49, 18.617], [9.322, 8.13, 15.711], [0.137, 3.338, 14.63], [9.874, 5.838, 20.197], [1.195, 7.34, 14.552], [6.206, 9.121, 18.354], [7.449, 7.353, 18.338], [3.016, 0.577, 15.468], [2.379, 1.924, 13.773], [3.988, 8.581, 13.278], [4.82, 4.004, 18.326], [4.85, 7.422, 18.213], [0.413, 7.489, 16.056], [8.627, 2.846, 16.372], [1.779, 4.98, 14.639]]}, "run_times": ["melt and quench of 2 cells with the learned potential PET-MAD, 64 runs (168 atoms): 2,407 to 5,410 s each on 4 vCPUs (AMD EPYC, Intel Xeon).", "r²SCAN relaxation, 128 runs (168 atoms): 108 to 1,601 s each on 16 vCPUs (AMD EPYC, Intel Xeon).", "HSE06 single point, 4 runs (168 atoms): 664 to 1,218 s each on 16 vCPUs (AMD EPYC, Intel Xeon)."]}